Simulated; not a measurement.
{"formula": "Rb2TlCd2Br7", "space_group": "I4/mmm", "property": "spin–orbit splittings at the band edges", "method": {"name": "r²SCAN with spin–orbit coupling", "program": "dft", "known_error": "In our tests on 11 semiconductors with no atom heavier than tellurium, r²SCAN's split-off energies were typically 5% under the measured ones (in Carrier and Wei, arXiv:cond-mat/0403409), while its gaps are usually too narrow, and its spin splittings have had only one test against measurement (Sakano et al., arXiv:1205.3005)."}, "notes": ["The bands, and so the gap, were made self-consistent with spin–orbit coupling, with no atom moved.", "The crystal has an inversion, which with time reversal keeps every level twofold, so no band's spins are split.", "Coordinates of k are in the reciprocal axes of the conventional cell.", "The remaining notes are on the crystal's structure and ground state.", "Without spin–orbit coupling, the gap in r²SCAN+rVV10 of a halide of Tl or Pb is typically about 10% too narrow."], "values": {"r²SCAN_gap_without_the_coupling_eV": 2.23, "r²SCAN_gap_with_the_coupling_eV": 2.15, "valence_top_at": "near k = (0.46, 0.44, 0.06)", "conduction_bottom_at": "Γ", "valence_spin_splitting_meV": 0, "valence_spin_splitting_coefficient_α_eV_Å": 0, "conduction_spin_splitting_meV": 0, "conduction_spin_splitting_coefficient_α_eV_Å": 0}, "structure": {"cell": {"a": 5.44, "c": 27.378}, "sites": [["Rb", "4e", 0, 0, 0.1774], ["Tl", "2a", 0, 0, 0], ["Cd", "4e", 0, 0, 0.3986], ["Br", "2b", 0, 0, 0.5], ["Br", "4e", 0, 0, 0.3007], ["Br", "8g", 0, 0.5, 0.0928]], "relaxed_in": "r²SCAN+rVV10", "starting_structure": "a calculated one from the Alexandria database"}, "ground_state": {"method": "r²SCAN+rVV10", "program": "dft", "energy_above_hull_meV_per_atom": 52, "magnetic_order": "none"}, "notes_on_the_results": {"notes": ["Without the coupling, neither edge is a threefold level that lies clear of the other bands, so no split-off energy is given."]}, "run_times": {"this_property": ["r²SCAN single point, 2 runs (12 atoms): 8 s (25 k-points) and 13 s (100 k-points) on 4 vCPUs (Intel Xeon).", "r²SCAN single point with band energies, 2 runs (12 atoms, 25 k-points): 16 s (bands at 23 k-points) and 23 s (bands at 30 k-points) on 4 vCPUs (Intel Xeon).", "r²SCAN+SOC single point with band energies (12 atoms, 25 k-points, with a search for the band edges over many further k-points): 18 s on 16 vCPUs (Intel Xeon).", "Together these used 8.8 vCPU-minutes."]}}